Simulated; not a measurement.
{"material": "amorphous Al₀.₆Sr₀.₄O₁.₃ on InAs", "family": "amorphous insulators on silicon, germanium and other cubic channels", "design": {"channel": "InAs", "host": "Al", "guest": "Sr", "share": 0.4, "nitrogen": 0}, "what": "one periodic stack of amorphous Al₀.₆Sr₀.₄O₁.₃ and InAs(001), with two interfaces", "formula": "Al44In48Sr29As40O107", "method": "A stack is periodic, with two abrupt interfaces on InAs(001), and has no native oxide, interlayer, hydrogen or fixed charge. Both of the channel's faces end in In. The insulator has just enough extra anions to take the electrons of the faces' cut bonds. The insulator was melted and quenched between the faces by the learned potential PET-MAD, with every mass set to 25 u, under restraints that keep the channel whole, its back bonds free of anions, the anions apart and the film unpolarised. Then r²SCAN relaxed it for up to about eight steps at one k-point, with the channel's inner planes held, and lined up the two sides by the potentials at their atoms. The insulator's edges are medians over 6 cells of the glass alone, which PET-MAD quenched and r²SCAN relaxed. They are from PBE0 with 1/ε∞ of exact exchange, in one snapshot of PET-MAD's zero-point and 300 K vibrations. The channel's edges are HSE06's at r²SCAN's lattice, with the valence edge raised as spin–orbit coupling raises r²SCAN's. The code is our DFT code, but for the channel's lattice and spin–orbit shift and the glass's ε∞, which are VASP's.", "check_against_measurements": {"summary": "This method failed its check, against internal photoemission from one group on 12 channels and photoemission from seven groups on silicon. Between channels, a change in the insulator's conduction edge over the channel's valence edge was 0.68 eV off (root mean square), where 0.5 was allowed and predicting no change gives 0.70. A change of insulator was 0.69 eV off for electrons, against 0.64, and 0.87 for holes, against 0.92. Without silica, both were about twice as far off as predicting no change. Against internal photoemission, the conduction edges of insulators other than silica lay 0.5 eV too low on silicon, on average, and 0.5 eV too high on germanium. Barriers for holes were 0.7 eV too high on average, and Al₂O₃'s and HfO₂'s on silicon 0.9 to 2.3 eV too high. Nine of the alloy channels weren't compared, SiGe among them. The channel's gap, which the barrier for electrons subtracts, is unchecked, as are the density, the permittivity and the bonds.", "properties": {}}, "caveats": ["The potential feels no long-range field, and it sets where the ions near the interface end up, and so the interface's dipole. Melting eight pairs again in r²SCAN moved their mean barriers by up to 0.7 eV, and the standard errors leave that out.", "A stack has a gap if r²SCAN gives it over 0.3 eV at its one k-point. The others are averaged in, and the mean is unsound if they are the majority.", "By our own rule, a cell is partly crystallised if its cations' strongest Bragg peak is over half a perfect crystal's. Glassy ones have 0.15 to 0.4 of it, and some lie between.", "The hybrid's gaps of these glasses can miss those of real films by about 2 eV either way. Silica's is 9.9 eV against a measured 8.9 (Afanas'ev and Stesmans, 2000)."], "against_photoemission": "This very pair wasn't compared. In the check's Al₂O₃ on InAs, the insulator's conduction edge over the channel's valence edge is 0.26 eV above one group's measured value, and the barrier for holes is 0.80 eV above what follows from that group's gap of the insulator. This design may miss by another amount.", "this_stack": {"electron_barrier_ev": 3.176, "hole_barrier_ev": 2.744, "r2scan_gap_at_one_k_point_ev": 1.332}, "mean_of_all_stacks": {"electron_barrier_ev": 3.319, "hole_barrier_ev": 2.602, "percent_with_a_gap": 100.0}, "partly_crystallised": false, "strongest_bragg_peak_of_the_cations": 0.122, "mean_atom_of_the_channel_faces": {"bonds_to_insulator_anions": 2.062, "bonds_to_insulator_cations": 0.25, "bonds_along_the_face": 0.0, "share_with_under_four_bonds": 0.0}, "largest_force_left_ev_angstrom": 0.076, "quench_ps": 13.8, "structure_from_learned_potential": {"lattice_angstrom": [[12.219, 0.0, 0.0], [0.0, 12.219, 0.0], [0.0, 0.0, 35.21]], "sites_fractional": [["In", 0.0336, 0.0415, 0.4316], ["In", 0.2414, 0.2516, 0.4368], ["In", 0.0076, 0.5071, 0.4221], ["In", 0.279, 0.7945, 0.4274], ["In", 0.5, 0.0092, 0.4365], ["In", 0.7892, 0.2854, 0.4334], ["In", 0.5164, 0.5382, 0.4336], ["In", 0.7285, 0.7505, 0.4429], ["As", 0.1397, 0.3785, 0.3875], ["As", 0.3819, 0.1408, 0.393], ["As", 0.1307, 0.8945, 0.3873], ["As", 0.3811, 0.6419, 0.3894], ["As", 0.6324, 0.3909, 0.3936], ["As", 0.8859, 0.1407, 0.3898], ["As", 0.6311, 0.8859, 0.3934], ["As", 0.875, 0.6498, 0.3903], ["In", 0.0077, 0.2576, 0.3447], ["In", 0.2615, 0.0138, 0.346], ["In", 0.0067, 0.7598, 0.346], ["In", 0.2611, 0.5099, 0.3458], ["In", 0.5095, 0.262, 0.3483], ["In", 0.7577, 0.0065, 0.3482], ["In", 0.5114, 0.7621, 0.3464], ["In", 0.758, 0.5107, 0.3478], ["As", 0.125, 0.125, 0.3036], ["As", 0.375, 0.375, 0.3036], ["As", 0.125, 0.625, 0.3036], ["As", 0.375, 0.875, 0.3036], ["As", 0.625, 0.125, 0.3036], ["As", 0.875, 0.375, 0.3036], ["As", 0.625, 0.625, 0.3036], ["As", 0.875, 0.875, 0.3036], ["In", 0.0, 0.0, 0.2603], ["In", 0.25, 0.25, 0.2603], ["In", 0.0, 0.5, 0.2603], ["In", 0.25, 0.75, 0.2603], ["In", 0.5, 0.0, 0.2603], ["In", 0.75, 0.25, 0.2603], ["In", 0.5, 0.5, 0.2603], ["In", 0.75, 0.75, 0.2603], ["As", 0.125, 0.375, 0.2169], ["As", 0.375, 0.125, 0.2169], ["As", 0.125, 0.875, 0.2169], ["As", 0.375, 0.625, 0.2169], ["As", 0.625, 0.375, 0.2169], ["As", 0.875, 0.125, 0.2169], ["As", 0.625, 0.875, 0.2169], ["As", 0.875, 0.625, 0.2169], ["In", 0.0, 0.25, 0.1735], ["In", 0.25, 0.0, 0.1735], ["In", 0.0, 0.75, 0.1735], ["In", 0.25, 0.5, 0.1735], ["In", 0.5, 0.25, 0.1735], ["In", 0.75, 0.0, 0.1735], ["In", 0.5, 0.75, 0.1735], ["In", 0.75, 0.5, 0.1735], ["As", 0.125, 0.125, 0.1301], ["As", 0.375, 0.375, 0.1301], ["As", 0.125, 0.625, 0.1301], ["As", 0.375, 0.875, 0.1301], ["As", 0.625, 0.125, 0.1301], ["As", 0.875, 0.375, 0.1301], ["As", 0.625, 0.625, 0.1301], ["As", 0.875, 0.875, 0.1301], ["In", 0.0077, 0.9884, 0.0876], ["In", 0.2557, 0.243, 0.0872], ["In", 0.0005, 0.4966, 0.0867], ["In", 0.2544, 0.7486, 0.0859], ["In", 0.5097, 0.9971, 0.0853], ["In", 0.7445, 0.2553, 0.0866], ["In", 0.4968, 0.5059, 0.0875], ["In", 0.754, 0.7512, 0.0847], ["As", 0.1293, 0.3694, 0.0462], ["As", 0.3842, 0.123, 0.0428], ["As", 0.1215, 0.8569, 0.0402], ["As", 0.3891, 0.6382, 0.0396], ["As", 0.6208, 0.3857, 0.0446], ["As", 0.8823, 0.1221, 0.0479], ["As", 0.6503, 0.8903, 0.038], ["As", 0.8804, 0.6213, 0.0416], ["In", 0.0166, 0.2281, 0.0051], ["In", 0.2465, 0.9978, 0.0052], ["In", 0.0429, 0.6876, 0.9964], ["In", 0.2658, 0.4901, 0.0052], ["In", 0.4809, 0.2801, 0.0016], ["In", 0.8111, 0.0003, 0.993], ["In", 0.5314, 0.7566, 0.9965], ["In", 0.7333, 0.521, 0.9993], ["O", 0.9367, 0.12, 0.5393], ["O", 0.2807, 0.3485, 0.8438], ["Sr", 0.4325, 0.3934, 0.697], ["O", 0.551, 0.4416, 0.7488], ["Al", 0.0495, 0.4143, 0.6003], ["Al", 0.9151, 0.8239, 0.9329], ["Al", 0.8443, 0.5817, 0.6316], ["O", 0.0846, 0.6836, 0.5395], ["Sr", 0.0872, 0.2182, 0.8558], ["O", 0.7076, 0.8569, 0.4902], ["O", 0.6921, 0.2666, 0.7854], ["Sr", 0.5512, 0.2873, 0.4889], ["O", 0.1785, 0.7778, 0.4734], ["Sr", 0.5037, 0.8084, 0.5115], ["O", 0.6545, 0.6512, 0.8893], ["O", 0.9964, 0.6846, 0.8092], ["Al", 0.7161, 0.795, 0.7331], ["Al", 0.4622, 0.0488, 0.848], ["Al", 0.3287, 0.8474, 0.8501], ["Sr", 0.96, 0.6936, 0.704], ["O", 0.023, 0.5652, 0.4772], ["Sr", 0.0428, 0.4346, 0.9308], ["O", 0.5537, 0.5669, 0.682], ["O", 0.614, 0.4989, 0.8334], ["Al", 0.1159, 0.9031, 0.7263], ["Al", 0.7503, 0.8305, 0.5377], ["Al", 0.6673, 0.3353, 0.9337], ["O", 0.7726, 0.8051, 0.6879], ["O", 0.2132, 0.905, 0.6012], ["O", 0.5147, 0.5247, 0.6057], ["O", 0.7622, 0.4139, 0.958], ["Al", 0.4891, 0.7836, 0.6404], ["Al", 0.0151, 0.0032, 0.9158], ["Sr", 0.3812, 0.3379, 0.9107], ["O", 0.9814, 0.8812, 0.8917], ["O", 0.0984, 0.9594, 0.5409], ["Sr", 0.0219, 0.8136, 0.5885], ["Al", 0.5717, 0.5372, 0.8795], ["Sr", 0.771, 0.6136, 0.8276], ["O", 0.778, 0.8184, 0.9227], ["Sr", 0.1212, 0.1947, 0.7396], ["Al", 0.1914, 0.4549, 0.8544], ["O", 0.4269, 0.7536, 0.685], ["O", 0.9739, 0.1627, 0.6851], ["O", 0.3935, 0.8872, 0.4579], ["O", 0.0569, 0.9548, 0.6842], ["O", 0.151, 0.1269, 0.4633], ["O", 0.5156, 0.0827, 0.4885], ["O", 0.839, 0.553, 0.6794], ["O", 0.5953, 0.0968, 0.5953], ["O", 0.5807, 0.3349, 0.5554], ["Al", 0.27, 0.0158, 0.7933], ["Al", 0.6068, 0.494, 0.6432], ["O", 0.5176, 0.9239, 0.639], ["O", 0.6539, 0.6516, 0.9722], ["O", 0.2308, 0.3551, 0.705], ["O", 0.3356, 0.1348, 0.9321], ["Al", 0.2249, 0.2937, 0.6576], ["O", 0.5685, 0.2407, 0.9532], ["O", 0.148, 0.1324, 0.9843], ["O", 0.5578, 0.8288, 0.9436], ["O", 0.7684, 0.9531, 0.6298], ["Al", 0.4979, 0.6574, 0.7157], ["Al", 0.295, 0.6937, 0.7], ["O", 0.0557, 0.4159, 0.8509], ["Al", 0.3509, 0.2423, 0.8212], ["Sr", 0.7168, 0.532, 0.7317], ["O", 0.956, 0.9634, 0.4748], ["O", 0.1905, 0.7778, 0.7173], ["O", 0.7163, 0.539, 0.6116], ["O", 0.3441, 0.3324, 0.6348], ["Sr", 0.9812, 0.7625, 0.4819], ["O", 0.883, 0.8841, 0.5428], ["O", 0.4383, 0.1869, 0.857], ["O", 0.2486, 0.5834, 0.6723], ["O", 0.4231, 0.945, 0.5653], ["O", 0.957, 0.2802, 0.7677], ["O", 0.9327, 0.4851, 0.6131], ["O", 0.1233, 0.401, 0.6456], ["O", 0.3776, 0.428, 0.5497], ["Sr", 0.4396, 0.5186, 0.8014], ["O", 0.3613, 0.3781, 0.9774], ["O", 0.0406, 0.0609, 0.6103], ["Sr", 0.3044, 0.5342, 0.6051], ["Al", 0.6904, 0.6013, 0.5092], ["Sr", 0.8488, 0.0078, 0.7018], ["O", 0.1308, 0.555, 0.9787], ["O", 0.579, 0.4123, 0.9043], ["Al", 0.6661, 0.2624, 0.6903], ["Al", 0.3227, 0.4493, 0.5038], ["O", 0.5511, 0.2286, 0.7195], ["Sr", 0.1027, 0.2568, 0.5258], ["Al", 0.1641, 0.4778, 0.6894], ["O", 0.5947, 0.0056, 0.8581], ["Al", 0.3293, 0.8439, 0.5816], ["O", 0.009, 0.282, 0.5887], ["Al", 0.8173, 0.3216, 0.7672], ["Al", 0.7165, 0.0888, 0.6236], ["O", 0.0555, 0.515, 0.717], ["Al", 0.9138, 0.7868, 0.7874], ["O", 0.3121, 0.9232, 0.9587], ["Sr", 0.4196, 0.2202, 0.5855], ["O", 0.7267, 0.6938, 0.5506], ["Al", 0.5673, 0.3046, 0.7628], ["O", 0.9349, 0.1045, 0.893], ["Al", 0.3047, 0.6168, 0.8745], ["O", 0.3103, 0.7807, 0.5368], ["Sr", 0.5745, 0.8657, 0.8027], ["Sr", 0.6275, 0.2921, 0.8484], ["O", 0.8095, 0.8331, 0.8183], ["Sr", 0.2794, 0.9968, 0.5052], ["O", 0.6005, 0.7117, 0.7437], ["Sr", 0.0145, 0.481, 0.7861], ["Al", 0.6316, 0.636, 0.5854], ["O", 0.3918, 0.7397, 0.6079], ["O", 0.9517, 0.9451, 0.9593], ["O", 0.6405, 0.8997, 0.5596], ["Al", 0.546, 0.963, 0.591], ["Al", 0.9686, 0.9895, 0.523], ["O", 0.1417, 0.4704, 0.5683], ["Al", 0.2955, 0.0005, 0.9185], ["O", 0.758, 0.0746, 0.9443], ["O", 0.8893, 0.4122, 0.45], ["O", 0.673, 0.9293, 0.7423], ["O", 0.4311, 0.5584, 0.8756], ["Al", 0.8475, 0.1799, 0.9253], ["O", 0.2096, 0.5278, 0.8974], ["Sr", 0.5446, 0.0253, 0.7029], ["Al", 0.5141, 0.4589, 0.5596], ["Al", 0.0826, 0.5369, 0.5267], ["O", 0.811, 0.1752, 0.6018], ["Sr", 0.2263, 0.7278, 0.7865], ["O", 0.1899, 0.1585, 0.6631], ["Sr", 0.931, 0.3654, 0.6815], ["Al", 0.8802, 0.5004, 0.4913], ["O", 0.7271, 0.2185, 0.4803], ["O", 0.1532, 0.0468, 0.9113], ["O", 0.1642, 0.287, 0.9152], ["O", 0.6244, 0.7389, 0.6232], ["Al", 0.1971, 0.1717, 0.9397], ["O", 0.8645, 0.7244, 0.6234], ["O", 0.9455, 0.2504, 0.9529], ["O", 0.6206, 0.3601, 0.6574], ["O", 0.7508, 0.2591, 0.901], ["O", 0.3742, 0.9632, 0.8782], ["O", 0.2241, 0.905, 0.8211], ["O", 0.4169, 0.013, 0.8013], ["O", 0.2381, 0.1301, 0.561], ["O", 0.2012, 0.0005, 0.7489], ["O", 0.6952, 0.1307, 0.6715], ["Sr", 0.7894, 0.9568, 0.8696], ["O", 0.9969, 0.8589, 0.7527], ["Al", 0.069, 0.0827, 0.6607], ["O", 0.4403, 0.4523, 0.475], ["O", 0.7709, 0.3225, 0.7177], ["O", 0.6042, 0.6496, 0.4682], ["Al", 0.945, 0.1552, 0.5881], ["Sr", 0.791, 0.3687, 0.5675], ["O", 0.7451, 0.469, 0.5105], ["Al", 0.7533, 0.8121, 0.6389], ["O", 0.8211, 0.7143, 0.7553], ["O", 0.9832, 0.7027, 0.9411], ["O", 0.9617, 0.4488, 0.5298], ["O", 0.4494, 0.2961, 0.791], ["Al", 0.1603, 0.0263, 0.5813], ["Sr", 0.5573, 0.0347, 0.9356], ["O", 0.5679, 0.5845, 0.5412], ["O", 0.2417, 0.5702, 0.8275], ["Sr", 0.7044, 0.0675, 0.5183], ["Sr", 0.0722, 0.714, 0.8749], ["Al", 0.6623, 0.7346, 0.9297], ["O", 0.232, 0.5622, 0.5069], ["O", 0.2513, 0.3326, 0.4879], ["O", 0.825, 0.4604, 0.7829], ["O", 0.8178, 0.6439, 0.4831], ["O", 0.2399, 0.1563, 0.805], ["O", 0.4087, 0.7689, 0.8194], ["Al", 0.2112, 0.7047, 0.5143], ["O", 0.3699, 0.6272, 0.7382], ["O", 0.2637, 0.7522, 0.8798]]}, "structure_after_r2scan": {"lattice_angstrom": [[12.219, 0.0, 0.0], [0.0, 12.219, 0.0], [0.0, 0.0, 35.21]], "sites_fractional": [["In", 0.0185, 0.02, 0.4329], ["In", 0.2269, 0.2303, 0.4376], ["In", 0.9975, 0.4914, 0.4226], ["In", 0.2656, 0.7768, 0.4278], ["In", 0.4849, 0.9908, 0.4367], ["In", 0.7773, 0.2671, 0.4347], ["In", 0.5005, 0.5177, 0.4344], ["In", 0.7146, 0.7283, 0.4443], ["As", 0.134, 0.367, 0.3884], ["As", 0.3751, 0.1313, 0.3936], ["As", 0.125, 0.8856, 0.3872], ["As", 0.3745, 0.6303, 0.3894], ["As", 0.6263, 0.3802, 0.3943], ["As", 0.8789, 0.1283, 0.3904], ["As", 0.6251, 0.8737, 0.3948], ["As", 0.8694, 0.6408, 0.3917], ["In", 0.0002, 0.2498, 0.3456], ["In", 0.2558, 0.0077, 0.3464], ["In", 0.9999, 0.7523, 0.3465], ["In", 0.2527, 0.5012, 0.3462], ["In", 0.5033, 0.2554, 0.3487], ["In", 0.7497, 0.998, 0.3487], ["In", 0.5048, 0.7551, 0.3471], ["In", 0.7519, 0.5035, 0.3485], ["As", 0.125, 0.125, 0.3036], ["As", 0.375, 0.375, 0.3036], ["As", 0.125, 0.625, 0.3036], ["As", 0.375, 0.875, 0.3036], ["As", 0.625, 0.125, 0.3036], ["As", 0.875, 0.375, 0.3036], ["As", 0.625, 0.625, 0.3036], ["As", 0.875, 0.875, 0.3036], ["In", 0.0, 0.0, 0.2603], ["In", 0.25, 0.25, 0.2603], ["In", 0.0, 0.5, 0.2603], ["In", 0.25, 0.75, 0.2603], ["In", 0.5, 0.0, 0.2603], ["In", 0.75, 0.25, 0.2603], ["In", 0.5, 0.5, 0.2603], ["In", 0.75, 0.75, 0.2603], ["As", 0.125, 0.375, 0.2169], ["As", 0.375, 0.125, 0.2169], ["As", 0.125, 0.875, 0.2169], ["As", 0.375, 0.625, 0.2169], ["As", 0.625, 0.375, 0.2169], ["As", 0.875, 0.125, 0.2169], ["As", 0.625, 0.875, 0.2169], ["As", 0.875, 0.625, 0.2169], ["In", 0.0, 0.25, 0.1735], ["In", 0.25, 0.0, 0.1735], ["In", 0.0, 0.75, 0.1735], ["In", 0.25, 0.5, 0.1735], ["In", 0.5, 0.25, 0.1735], ["In", 0.75, 0.0, 0.1735], ["In", 0.5, 0.75, 0.1735], ["In", 0.75, 0.5, 0.1735], ["As", 0.125, 0.125, 0.1301], ["As", 0.375, 0.375, 0.1301], ["As", 0.125, 0.625, 0.1301], ["As", 0.375, 0.875, 0.1301], ["As", 0.625, 0.125, 0.1301], ["As", 0.875, 0.375, 0.1301], ["As", 0.625, 0.625, 0.1301], ["As", 0.875, 0.875, 0.1301], ["In", 0.0065, 0.9881, 0.0869], ["In", 0.253, 0.2448, 0.0876], ["In", 0.9982, 0.4984, 0.086], ["In", 0.2503, 0.7497, 0.0853], ["In", 0.5099, 0.9956, 0.0855], ["In", 0.7451, 0.2533, 0.0866], ["In", 0.4962, 0.5062, 0.0869], ["In", 0.7534, 0.7491, 0.084], ["As", 0.1217, 0.3639, 0.046], ["As", 0.3811, 0.1223, 0.0449], ["As", 0.1138, 0.8522, 0.0398], ["As", 0.3806, 0.6333, 0.0397], ["As", 0.6183, 0.3812, 0.0451], ["As", 0.8724, 0.1128, 0.0479], ["As", 0.6395, 0.8811, 0.0373], ["As", 0.8749, 0.6177, 0.0396], ["In", 0.0079, 0.2191, 0.0061], ["In", 0.2442, 0.9959, 0.0085], ["In", 0.0385, 0.6807, 0.9935], ["In", 0.2589, 0.4832, 0.0055], ["In", 0.4752, 0.2754, 0.0025], ["In", 0.8013, 0.9824, 0.9942], ["In", 0.51, 0.7548, 0.9941], ["In", 0.7223, 0.5166, 0.9982], ["O", 0.9137, 0.0874, 0.5413], ["O", 0.2605, 0.3354, 0.8374], ["Sr", 0.4169, 0.3537, 0.6972], ["O", 0.5307, 0.4027, 0.7505], ["Al", 0.0318, 0.382, 0.6004], ["Al", 0.9001, 0.8021, 0.9311], ["Al", 0.8243, 0.5473, 0.6314], ["O", 0.0709, 0.6565, 0.5404], ["Sr", 0.0538, 0.205, 0.8528], ["O", 0.6929, 0.8324, 0.4913], ["O", 0.6737, 0.2316, 0.7886], ["Sr", 0.5425, 0.2657, 0.488], ["O", 0.1628, 0.7484, 0.4725], ["Sr", 0.4878, 0.7857, 0.5115], ["O", 0.635, 0.625, 0.8907], ["O", 0.956, 0.657, 0.8117], ["Al", 0.6883, 0.7616, 0.7324], ["Al", 0.4388, 0.0312, 0.8523], ["Al", 0.3193, 0.8222, 0.856], ["Sr", 0.9319, 0.6589, 0.7046], ["O", 0.0092, 0.5409, 0.4787], ["Sr", 0.0327, 0.4198, 0.9304], ["O", 0.5327, 0.5261, 0.6818], ["O", 0.5944, 0.4679, 0.8344], ["Al", 0.0928, 0.8682, 0.7286], ["Al", 0.7335, 0.8022, 0.5387], ["Al", 0.6581, 0.3217, 0.9347], ["O", 0.7515, 0.7711, 0.6882], ["O", 0.1977, 0.8748, 0.6016], ["O", 0.4969, 0.4865, 0.6065], ["O", 0.7493, 0.4118, 0.9558], ["Al", 0.4695, 0.748, 0.639], ["Al", 0.0025, 0.9825, 0.9179], ["Sr", 0.3555, 0.3284, 0.9106], ["O", 0.963, 0.8679, 0.8909], ["O", 0.08, 0.9303, 0.542], ["Sr", 0.0061, 0.7809, 0.5902], ["Al", 0.5542, 0.5105, 0.8801], ["Sr", 0.7532, 0.582, 0.8294], ["O", 0.7634, 0.796, 0.9209], ["Sr", 0.0968, 0.1641, 0.7423], ["Al", 0.1732, 0.4377, 0.8538], ["O", 0.4031, 0.714, 0.6826], ["O", 0.9595, 0.1304, 0.6881], ["O", 0.3788, 0.87, 0.4587], ["O", 0.0406, 0.9223, 0.686], ["O", 0.1366, 0.1049, 0.4644], ["O", 0.5069, 0.0639, 0.4884], ["O", 0.8117, 0.5185, 0.6792], ["O", 0.5774, 0.0672, 0.5995], ["O", 0.5665, 0.302, 0.555], ["Al", 0.2429, 0.9858, 0.7992], ["Al", 0.5917, 0.4563, 0.6431], ["O", 0.4986, 0.8879, 0.6391], ["O", 0.6364, 0.6455, 0.9738], ["O", 0.212, 0.3232, 0.7054], ["O", 0.3232, 0.1116, 0.9371], ["Al", 0.2073, 0.2583, 0.6585], ["O", 0.5704, 0.2244, 0.958], ["O", 0.1387, 0.1236, 0.9864], ["O", 0.5447, 0.8168, 0.941], ["O", 0.7512, 0.9202, 0.631], ["Al", 0.4751, 0.6198, 0.7136], ["Al", 0.2708, 0.6587, 0.6991], ["O", 0.0366, 0.4025, 0.8526], ["Al", 0.3252, 0.2148, 0.8223], ["Sr", 0.6943, 0.4966, 0.7332], ["O", 0.9395, 0.9392, 0.4755], ["O", 0.1714, 0.745, 0.7191], ["O", 0.6984, 0.504, 0.6105], ["O", 0.3266, 0.2953, 0.6353], ["Sr", 0.9662, 0.737, 0.483], ["O", 0.8688, 0.8496, 0.5432], ["O", 0.4047, 0.1675, 0.8614], ["O", 0.2186, 0.5518, 0.6715], ["O", 0.4079, 0.9184, 0.5659], ["O", 0.9385, 0.2425, 0.7777], ["O", 0.9151, 0.4508, 0.6144], ["O", 0.1037, 0.3629, 0.6457], ["O", 0.3624, 0.3948, 0.5496], ["Sr", 0.4196, 0.475, 0.8025], ["O", 0.3562, 0.3721, 0.9778], ["O", 0.0248, 0.0313, 0.6122], ["Sr", 0.2888, 0.4991, 0.6053], ["Al", 0.6732, 0.5731, 0.5092], ["Sr", 0.8313, 0.9719, 0.7031], ["O", 0.1243, 0.5454, 0.9781], ["O", 0.5602, 0.387, 0.9058], ["Al", 0.6527, 0.2265, 0.6929], ["Al", 0.3075, 0.422, 0.5041], ["O", 0.5355, 0.1924, 0.721], ["Sr", 0.086, 0.2259, 0.5258], ["Al", 0.1399, 0.4423, 0.6892], ["O", 0.5772, 0.005, 0.8611], ["Al", 0.3134, 0.816, 0.5808], ["O", 0.9917, 0.2504, 0.5879], ["Al", 0.8001, 0.2869, 0.771], ["Al", 0.7015, 0.0573, 0.6256], ["O", 0.0288, 0.4759, 0.7166], ["Al", 0.882, 0.7607, 0.7875], ["O", 0.3186, 0.904, 0.9667], ["Sr", 0.4027, 0.1868, 0.584], ["O", 0.7056, 0.6659, 0.5506], ["Al", 0.5495, 0.2664, 0.7647], ["O", 0.9284, 0.0898, 0.8962], ["Al", 0.2895, 0.5922, 0.878], ["O", 0.2931, 0.7598, 0.5351], ["Sr", 0.5647, 0.854, 0.805], ["Sr", 0.6048, 0.2575, 0.8513], ["O", 0.782, 0.8199, 0.8176], ["Sr", 0.2576, 0.9695, 0.5055], ["O", 0.5751, 0.6764, 0.7416], ["Sr", 0.9919, 0.4594, 0.787], ["Al", 0.6143, 0.6026, 0.5852], ["O", 0.3751, 0.7072, 0.6051], ["O", 0.937, 0.9194, 0.9602], ["O", 0.6259, 0.8747, 0.5603], ["Al", 0.5303, 0.9342, 0.5919], ["Al", 0.9503, 0.9594, 0.5243], ["O", 0.1241, 0.4405, 0.5691], ["Al", 0.289, 0.9737, 0.9252], ["O", 0.7511, 0.0574, 0.9454], ["O", 0.8784, 0.3943, 0.4488], ["O", 0.6464, 0.8963, 0.7415], ["O", 0.4136, 0.5295, 0.8761], ["Al", 0.8378, 0.1652, 0.9272], ["O", 0.2049, 0.4909, 0.8993], ["Sr", 0.5239, 0.993, 0.7003], ["Al", 0.4984, 0.4247, 0.5601], ["Al", 0.0668, 0.5093, 0.5276], ["O", 0.797, 0.1466, 0.606], ["Sr", 0.2425, 0.7088, 0.7855], ["O", 0.176, 0.1227, 0.6659], ["Sr", 0.9048, 0.3307, 0.6784], ["Al", 0.8653, 0.4766, 0.4911], ["O", 0.723, 0.2003, 0.483], ["O", 0.144, 0.0125, 0.9181], ["O", 0.1486, 0.2598, 0.9133], ["O", 0.6063, 0.7041, 0.6232], ["Al", 0.1833, 0.1481, 0.9397], ["O", 0.8459, 0.6905, 0.6243], ["O", 0.9302, 0.2416, 0.9552], ["O", 0.6113, 0.3248, 0.6597], ["O", 0.7405, 0.2425, 0.9025], ["O", 0.3622, 0.9395, 0.8835], ["O", 0.2057, 0.8711, 0.8281], ["O", 0.3896, 0.9902, 0.8069], ["O", 0.2193, 0.0999, 0.5616], ["O", 0.1744, 0.961, 0.7553], ["O", 0.682, 0.0955, 0.6741], ["Sr", 0.7747, 0.9432, 0.87], ["O", 0.9682, 0.827, 0.7523], ["Al", 0.0534, 0.0502, 0.6629], ["O", 0.4225, 0.4265, 0.4741], ["O", 0.7576, 0.2848, 0.721], ["O", 0.5881, 0.6281, 0.4696], ["Al", 0.9278, 0.1237, 0.5897], ["Sr", 0.775, 0.3315, 0.5637], ["O", 0.7282, 0.4408, 0.5083], ["Al", 0.7343, 0.7789, 0.6392], ["O", 0.7916, 0.6836, 0.7565], ["O", 0.976, 0.685, 0.9383], ["O", 0.9437, 0.4231, 0.5303], ["O", 0.432, 0.2553, 0.7929], ["Al", 0.1429, 0.9958, 0.5824], ["Sr", 0.5487, 0.0262, 0.9373], ["O", 0.5524, 0.5488, 0.5416], ["O", 0.2189, 0.5617, 0.831], ["Sr", 0.6916, 0.0374, 0.515], ["Sr", 0.0636, 0.7158, 0.8674], ["Al", 0.6456, 0.7165, 0.9288], ["O", 0.2184, 0.5354, 0.5084], ["O", 0.2324, 0.3077, 0.4891], ["O", 0.8052, 0.4277, 0.7844], ["O", 0.802, 0.6183, 0.4841], ["O", 0.2115, 0.1277, 0.8087], ["O", 0.4028, 0.7533, 0.8238], ["Al", 0.1957, 0.6776, 0.514], ["O", 0.348, 0.5913, 0.737], ["O", 0.2577, 0.7276, 0.8869]]}, "definitions": "The barrier for holes is the channel's valence edge less the insulator's, and that for electrons is the insulator's conduction edge less the channel's. By our own rule, the glass's valence edge passes over one filled level for every 20 anions, which in oxides usually puts it 0.2 to 0.7 eV under the highest, and with nitrogen can put it further. Its conduction edge passes over up to as many empty levels that are spread over fewer than ten atoms.", "run_times": ["r²SCAN and HSE06 on the channel's crystal in our DFT code (8 atoms): 52 s on 16 vCPUs (AMD EPYC).", "melt, quench and vibrations of the glass with PET-MAD, 6 runs (115 atoms): 1,566 to 2,793 s each on 4 vCPUs (AMD EPYC).", "r²SCAN relaxation of the glass in our DFT code, 6 runs (115 atoms): 110 to 306 s each on 16 vCPUs (AMD EPYC, Intel Xeon).", "levels of the glass in our DFT code, once with HSE06 and twice with dielectric-dependent PBE0, 6 runs (115 atoms): 234 to 694 s each on 16 vCPUs (AMD EPYC, Intel Xeon).", "melt and quench of the insulator on the channel with PET-MAD, 10 runs (268 atoms): 600 to 1,744 s each on 16 vCPUs (AMD EPYC, Intel Xeon).", "r²SCAN relaxation of the stack in our DFT code, 10 runs (268 atoms): 335 to 1,149 s each on 16 vCPUs (AMD EPYC, Intel Xeon)."]}